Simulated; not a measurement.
{"formula": "Cs2HgSiTe4", "space_group": "I-42m", "property": "relaxed structure and formation energy", "method": {"name": "r²SCAN+rVV10", "program": "dft"}, "notes": ["A learned potential took the relaxation's first steps, and DFT finished it. No distortion of lower symmetry was looked for, except any that an order of spins or orbitals brings, so the crystal may be unstable against one.", "The values with spin–orbit coupling rest on a further run, with no atom moved. All the others leave it out.", "The hull is built from a list of measured and predicted phases of these elements, in the same method. Most of those were relaxed by a learned potential and then loosely by DFT, which in a few left the potential's cell as it was.", "Our list of phases has no other structure of this formula, so none was compared.", "Without spin–orbit coupling, a narrow gap in r²SCAN+rVV10 of a compound of Sb, Te, Hg or Tl can be too wide as well as too narrow.", "With spin–orbit coupling a gap in r²SCAN+rVV10 is usually too narrow, so it needn't be nearer the real one than the gap without."], "structure": {"cell": {"a": 9.019, "c": 7.376}, "sites": [["Cs", "4c", 0, 0.5, 0], ["Hg", "2a", 0, 0, 0], ["Si", "2b", 0, 0, 0.5], ["Te", "8i", 0.1556, 0.1556, 0.283]], "relaxed_in": "r²SCAN+rVV10", "before_relaxation": {"source": "a calculated one, made by putting other elements into a structure from the Materials Project or the Crystallography Open Database and relaxing it with the learned potential PET-OMat", "space_group": "I-42m", "cell": {"a": 9.297, "c": 7.525}, "sites": [["Cs", "4c", 0, 0.5, 0], ["Hg", "2a", 0, 0, 0], ["Si", "2b", 0, 0, 0.5], ["Te", "8i", 0.1515, 0.1515, 0.2844]]}}, "values": {"formation_energy_eV_per_atom": -0.68, "energy_above_hull_meV_per_atom": 6, "cohesive_energy_eV_per_atom": 2.82, "band_gap_eV": 1.18, "gap_is_direct": false, "least_direct_gap_eV": 1.51, "density_g_per_cm3": 5.56, "volume_Å3_per_atom": 37.5, "magnetic_order": "none", "formation_energy_with_spin_orbit_eV_per_atom": -0.68, "band_gap_with_spin_orbit_eV": 0.93, "least_direct_gap_with_spin_orbit_eV": 1.44, "dimensions_of_bonding": 3, "is_polar": false, "nearest_neighbours_Å": {"Si–Te": 2.55, "Hg–Te": 2.88, "Cs–Cs": 3.69}, "neighbours": {"Cs": "2 Cs at 3.69 Å and 8 Te (4 at 3.77 and 4 at 4.00 Å)", "Hg": "4 Te at 2.88 Å [HgTe₄, with angles of 87 and 122°]", "Si": "4 Te at 2.55 Å [SiTe₄ tetrahedron, angles 102 to 113°]", "Te": "1 Si at 2.55 Å, 1 Hg at 2.88 Å (Si–Te–Hg 85°) and 4 Cs (2 at 3.77 and 2 at 4.00 Å)"}, "shortest_distances_of_other_pairs_Å": {"Hg–Si": 3.69}, "lowest_mixture_of_other_formulas": [{"formula": "Cs4Si2Te7", "space_group": "C2/c", "share_of_atoms": 0.325, "formation_energy_eV_per_atom": -0.796, "structure_is_by_analogy": true}, {"formula": "CsHgSiTe3", "space_group": "P-1", "share_of_atoms": 0.3, "formation_energy_eV_per_atom": -0.532, "structure_is_from": "our own calculations"}, {"formula": "Cs2Hg3Te4", "space_group": "Ibam", "share_of_atoms": 0.225, "formation_energy_eV_per_atom": -0.629, "structure_is_by_analogy": true}, {"formula": "Cs2SiTe3", "space_group": "C2/m", "share_of_atoms": 0.15, "formation_energy_eV_per_atom": -0.845, "structure_is_by_analogy": true}], "energy_above_that_mixture_meV_per_atom": 6}, "notes_on_the_results": {"notes": ["Through its 4 Te, Hg shares edges with 2 Si. Through its 4 Te, Si shares edges with 2 Hg. That count leaves out Cs.", "The formation energy is relative to bcc Cs, solid Hg, diamond Si and trigonal Te.", "The relaxed crystal is itself among the listed phases, one from Alexandria.", "No moments survive from a start with parallel spins.", "The band gap is indirect, from Γ to the zone-boundary point k = (1, 0, 0). The least direct gap lies at the zone-boundary point k = (1, 0, 0). Here k is in the reciprocal axes of the conventional cell."], "on_the_method": {"known_error": "On compounds with a large volume per atom in our tests, it missed measured formation enthalpies by 0.06 eV per atom and volumes by 1.7% on average. Its competing phases and elements may have used any of our builds. Put on one zero, their energies agreed within 0.13 meV per atom in nine of ten, but about one magnetic run in fifty ended in another state."}}, "run_times": {"relaxation_and_ground_state": ["r²SCAN+rVV10 single point, 2 runs (8 atoms, 3×3×3 k-mesh): 7 s and 22 s (spin-polarised) on 4 vCPUs (Intel Xeon).", "r²SCAN+rVV10 relaxation (8 atoms, 3×3×3 k-mesh, 6 steps): 10 s on 4 vCPUs (Intel Xeon).", "r²SCAN+rVV10 relaxation (8 atoms, 5×5×5 k-mesh, 5 steps): 9 s on 16 vCPUs (AMD EPYC).", "r²SCAN+rVV10 single point with band energies, 2 runs (8 atoms, 3×3×3 k-mesh): 8 s (bands at 6 k-points) and 15 s (bands at 37 k-points) on 4 vCPUs (Intel Xeon).", "r²SCAN+rVV10+SOC single point with band energies, 2 runs (8 atoms, 3×3×3 k-mesh): 8 s (bands at 9 k-points) and 13 s (with a search for the band edges over many further k-points) on 16 vCPUs (AMD EPYC).", "Together these used 12 vCPU-minutes."]}}